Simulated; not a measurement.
{"formula": "Ba2Mg9In3", "space_group": "C2/c", "property": "Bader charges", "method": {"name": "r²SCAN, with Bader's analysis of the density", "program": "our DFT code", "known_error": "In our tests on over 100 crystals, our DFT code's and VASP's mean charges of an element differed by 0.01 e in the median, and by about 0.3 e at most, in perchlorates, where our DFT code's match a calculation with all the electrons."}, "notes": ["Sites are numbered by element in the order of the structure's list, and are given only where an element's atoms differ by 0.05 e or more.", "A Bader charge is not an oxidation state: in a salt it's usually smaller, and in an alloy it also counts how the atoms share the space.", "Our own script averages the atoms' charges, and gives any maximum of the density on a bond between two like atoms of a non-metal or metalloid to those atoms.", "Electrons between the atoms, as in an electride, count as an atom's unless the density has a maximum there."], "structure": {"cell": {"a": 15.574, "b": 8.936, "c": 11.797, "beta": 115.65}, "sites": [["Ba", "8f", 0.1681, 0.0848, 0.2461], ["Mg", "4e", 0, 0.3813, 0.25], ["Mg", "8f", 0.0546, 0.0975, 0.9097], ["Mg", "8f", 0.0942, 0.4189, 0.0417], ["Mg", "8f", 0.0967, 0.3289, 0.7416], ["Mg", "8f", 0.2162, 0.4213, 0.4202], ["In", "4c", 0.25, 0.25, 0], ["In", "8f", 0.0896, 0.2272, 0.4983]], "relaxed_in": "r²SCAN", "starting_structure": "a calculated one from the Alexandria database"}, "values": {"mean_charges_e": {"Ba": 1.0, "Mg": 0.9, "In": -3.1}, "charges_of_unlike_sites_e": {"Mg1": 1.1, "Mg2": 0.71, "Mg3": 1.05, "Mg4": 0.98, "Mg5": 0.77}, "mean_basin_volumes_Å3": {"Ba": 30.7, "Mg": 14.4, "In": 57.0}, "electrons_outside_the_atoms_per_formula_unit": 0.83}, "ground_state": {"method": "r²SCAN", "program": "our DFT code", "energy_above_hull_meV_per_atom": 4, "magnetic_order": "none"}, "notes_on_the_results": {"notes": ["The density has maxima away from the nuclei, whose 0.83 electrons per formula unit belong to no atom.", "The basins leave out 2% of the cell, where the density is under 0.001 electrons per bohr³ or belongs to no atom."]}, "run_times": {"this_property": ["Our DFT code, r²SCAN single point with Bader charges (28 atoms, 144 k-points): 83 s on 16 vCPUs (Intel Xeon)."]}}